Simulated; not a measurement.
{"formula": "BaMnO3", "space_group": "P6_3/mmc", "property": "band gap", "method": {"name": "HSE06, without phonons or spin–orbit coupling", "program": "dft", "known_error": "In our tests on 44 magnetic insulators of 3d metals, HSE06 missed the measured gap, mostly an edge of absorption, by 0.7 eV on average, and was usually too wide."}, "notes": ["Excitations within a partly filled d shell can absorb light far below this gap.", "The remaining notes are on the crystal's structure and ground state.", "r²SCAN+U can choose the wrong magnetic order, or give one to a crystal that really has none."], "values": {"band_gap_eV": 3.48, "gap_type": "indirect", "valence_top_at": "Γ", "conduction_bottom_at": "K", "least_direct_gap_eV": 3.56, "least_direct_gap_at": "Γ", "sizes_of_the_largest_moments_within_atomic_spheres_μB": {"Mn": 2.62}}, "measured": ["Measured on BaMnO3 (P63cm): ordered moment 1.31 μB (for Mn, at 1.7 K, by neutron diffraction, on a powder)."], "structure": {"cell": {"a": 5.682, "c": 18.809}, "sites": [["Ba", "2a", 0, 0, 0], ["Ba", "2b", 0, 0, 0.25], ["Ba", "4f", "1/3", "2/3", 0.1278], ["Mn", "4f", "1/3", "2/3", 0.5531], ["Mn", "4f", "1/3", "2/3", 0.6849], ["O", "6g", 0.5, 0, 0], ["O", "6h", 0.5178, 0.0356, 0.25], ["O", "12k", 0.1866, 0.3732, 0.6205]], "relaxed_in": "r²SCAN+U (U = 1.7 eV on Mn)", "starting_structure": "a measured one from the Crystallography Open Database"}, "ground_state": {"method": "r²SCAN+U", "program": "dft", "energy_above_hull_meV_per_atom": 0, "band_gap_eV": 2.29, "magnetic_order": "antiferromagnetic"}, "run_times": {"this_property": ["HSE06 single point with band energies (40 atoms, 32 k-points, bands at 3 k-points, spin-polarised): 2.7 min on 32 vCPUs (Intel Xeon)."]}}